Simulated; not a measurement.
{"material": "A free film of hexagonal (P-3m1) La2O3 with (0001) faces, 4 layers of cations thick, in a 2×2 cell, at its crystal's own lattice, with 1 × (O replaced by 2 Cl) on each face of the cell", "series": ["A free film of hexagonal (P-3m1) La2O3 with (0001) faces, 4 layers of cations thick, in a 2×2 cell, at its crystal's own lattice, with both faces ended alike. What changes is the ending."], "method": "Plane-wave PAW DFT in VASP 6.6.1, with static nuclei and a 600 eV cutoff, on a neutral periodic film of La16O22Cl4 with 14 Å of vacuum and a dipole correction. It was cut from the crystal's r²SCAN+rVV10 structure (indexed on a cell of 3.927, 3.927 and 6.079 Å at 90.0°, 90.0° and 120.0°), with a face of 7.855 × 7.855 Å at 60.0°. Energies are on a 1×2 k-mesh that is shifted off Γ. Levels are on a 2×2 one with Γ, which can miss a band's edge, and so are HSE06's energies, as differences from r²SCAN+rVV10's. One-shot HSE06 is HSE06's energy and levels on r²SCAN+rVV10's orbitals, without self-consistency. There is no vibrational energy, substrate or electrode. The learned potential PET-MAD, with an electrostatic term of ours, relaxed 429 arrangements of a face on 1 cut of the crystal, with the inside held, and then 96 whole films. With its steps, r²SCAN+rVV10 relaxed 6 structures, and this is the lowest. The others ended +0.00, +0.00, +0.13, +0.19 and +0.25 eV from it. One that only DFT keeps may have little or no barrier against leaving its phase. No larger cell was searched, and no other phase unless the film fell into it. Its cations were cut only as they can be in the face's smallest cell. Every atom was free, with no symmetry. The other functionals' values are single points on that structure and on its crystal's. By our own marks, a film keeps its phase if at most a twentieth of its middle layers' bonds break, as few are new, and as vectors they lie within 0.35 Å of the crystal's on average. A bond that moves by over 1.2 Å counts as broken.", "known_errors": ["We have no measured energy for this sort of ending.", "The crystals' ionisation energies in HSE06, one-shot or self-consistent, against 9 from photoemission on oxides and GaN: 7% off on average (our mark is 10%), and 3 are too large in size; the changes between them are 71% off (mark 50%), and 24 of 27 go the right way. This missed our marks.", "A search with twice the effort, from another seed, found a lower form, by over 0.02 J/m², in 3 of 34 films with an ending or moved ions that keep their phase. The largest gain was 0.09 J/m², or 8% of their mean surface energy.", "The records give the forms so found, but a film with no such start may have missed as much.", "In PBEsol, Quantum ESPRESSO's energies for each area differ from VASP's by 1.1% on average, in 82 of our bare films.", "On average over the 28 of our bare La2O3 films that had both, one-shot HSE06 differs from self-consistent HSE06 by 0.1% in the energy for each area, +0.13 eV (+2.4%) in the ionisation energy and +0.15 eV (+3.5%) in the gap."], "doubts": ["Some of these results are doubtful; see the notes after them."], "thickness_at_the_crystal's_density_nm": 1.22, "r²SCAN+rVV10_phase": "Of the 80 bonds that its middle has as cut, it has broken 10, and it has made 2 new. As vectors they lie 0.49 Å from the crystal's. The coordination there is 5.9. So it has left its phase, as it was cut. Of the compound's crystals that we calculated, each turned and strained to fit, the nearest to its middle is hexagonal (P-3m1), with the atoms a root-mean-square 0.47 Å off. That is no close fit.", "energies": {"about": "The film's energy over that of its crystal and the gases, for the area of its two faces, so it's their mean. The cell takes up 4 HCl and gives off 2 H2O, as free molecules at 0 K.", "excess_energy_J_per_m2": {"r²SCAN+rVV10": 0.152, "r²SCAN": 0.022, "PBEsol": 0.032, "LDA": 0.096, "one-shot HSE06": -0.075, "HSE06": -0.073}, "the_compound's_usual_phase": "hexagonal (P-3m1)", "the_film's_energy_over_that_phase's_crystal_and_the_gases_meV_per_cation": {"r²SCAN+rVV10": 63.5, "r²SCAN": 9.3, "PBEsol": 13.4, "LDA": 40.1, "one-shot HSE06": -31.2, "HSE06": -30.3}, "coverage": "1.87 × (O replaced by 2 Cl) per nm²", "energy_of_the_change_from_the_bare_film_eV": {"for": "each (O replaced by 2 Cl)", "r²SCAN+rVV10": -2.738, "r²SCAN": -2.565, "PBEsol": -2.541, "LDA": -2.902, "one-shot HSE06": -2.658, "HSE06": -2.659, "methods_agree_on_the_sign": "yes"}}, "r²SCAN+rVV10_stress": {"about": "The film's stress beyond its crystal's, as the mean of its two faces. It's positive where a face would shrink, and x is along the cell's first axis.", "excess_stress_N_per_m": {"xx": -2.75, "yy": -0.89, "xy": -1.61}}, "levels_eV": {"the_top's_vacuum_over_the_bottom's": {"r²SCAN+rVV10": 0.0, "r²SCAN": 0.0, "PBEsol": 0.0, "LDA": 0.0, "HSE06": 0.0}, "about_the_edges": "Against the vacuum beside each face. The film's own edges are its last filled and first empty levels, wherever in the film they lie.", "the_film's_own_edges": {"r²SCAN+rVV10": {"top": {"ionisation_energy": 6.7, "electron_affinity": 2.91}, "bottom": {"ionisation_energy": 6.7, "electron_affinity": 2.91}, "gap": 3.8}, "one-shot HSE06": {"top": {"ionisation_energy": 7.42, "electron_affinity": 2.48}, "bottom": {"ionisation_energy": 7.42, "electron_affinity": 2.48}, "gap": 4.94}, "HSE06": {"top": {"ionisation_energy": 7.33, "electron_affinity": 2.51}, "bottom": {"ionisation_energy": 7.33, "electron_affinity": 2.51}, "gap": 4.82}}}, "r²SCAN+rVV10_structure": {"about": "Coordinations are Hoppe's effective ones, with their weighted bond lengths. An anion's charge is Bader's, with its hydrogens'. A face's anions are those down to 1.2 Å under its outer layer of cations.", "space_group_within_0.05_A": "C2/m", "its_cut_leaves_two_like_faces": true, "the_crystal": {"coordination": 6.0, "bond_A": 2.45, "bader_charge_e": 2.08, "anions": ["8 O on 4 cations at 2.38 Å, -1.36 e", "4 O on 6 cations at 2.71 Å, -1.43 e"]}, "layers_of_cations_from_the_top": {"coordination": [5.5, 5.9, 5.9, 5.5], "bond_A": [2.488, 2.43, 2.43, 2.488], "bader_charge_e": [2.08, 2.07, 2.07, 2.08]}, "spacings_between_them_A": [2.947, 3.252, 2.946], "their_changes_from_the_crystal's_percent": [-1.2, 5.0, -1.2], "each_face's_anions_and_any_foreign_ones_inside": {"top": ["2 Cl on 3 cations at 2.99 Å, -0.76 e", "1 O on 3 cations at 2.28 Å, -1.32 e", "4 O on 4 cations at 2.46 Å, -1.37 e"], "bottom": ["2 Cl on 3 cations at 2.99 Å, -0.76 e", "1 O on 3 cations at 2.28 Å, -1.32 e", "4 O on 4 cations at 2.46 Å, -1.37 e"]}, "cell_A": [[7.855, 0.0, 0.0], [3.927, 6.803, 0.0], [0.0, 0.0, 27.5]], "fractional_positions": {"Cl": "0.0356 0.0297 0.7446; 0.3507 0.3447 0.7361; 0.6582 0.6523 0.2638; 0.9730 0.9672 0.2554", "O": "0.8320 0.8260 0.6895; 0.8510 0.3357 0.6562; 0.3415 0.8452 0.6562; 0.0752 0.4961 0.6232; 0.5025 0.0688 0.6231; 0.4780 0.4720 0.6121; 0.9751 0.9692 0.6050; 0.6742 0.6680 0.5636; 0.1641 0.1582 0.5412; 0.1738 0.6496 0.5257; 0.6555 0.1679 0.5257; 0.3533 0.8290 0.4743; 0.8350 0.3472 0.4743; 0.8447 0.8387 0.4588; 0.3347 0.3288 0.4363; 0.0339 0.0276 0.3950; 0.5307 0.5251 0.3879; 0.5063 0.9281 0.3768; 0.9338 0.5006 0.3768; 0.6673 0.1517 0.3438; 0.1578 0.6611 0.3437; 0.1768 0.1709 0.3104", "La": "0.1600 0.6892 0.6709; 0.6952 0.1540 0.6708; 0.1817 0.1759 0.6692; 0.6846 0.6787 0.6541; 0.3381 0.3321 0.5635; 0.3217 0.8186 0.5618; 0.8247 0.3156 0.5618; 0.8428 0.8369 0.5494; 0.1660 0.1599 0.4506; 0.1842 0.6812 0.4382; 0.6871 0.1782 0.4382; 0.6707 0.6648 0.4365; 0.3242 0.3182 0.3459; 0.8271 0.8210 0.3308; 0.3136 0.8428 0.3291; 0.8489 0.3076 0.3291"}}, "notes_on_the_results": {"doubts": ["This film has left the phase that it was cut from, so its values are those of what it became, and its energy for each area isn't that phase's surface energy. "]}, "run_times": ["a crystal's r²SCAN+rVV10 relaxation in VASP, with steps from PET-MAD (5 atoms): 461 s on 8 vCPUs (AMD EPYC).", "a search of the faces with the learned potential PET-MAD, 5 runs (10 to 42 atoms): 46 to 344 s each on 16 vCPUs (AMD EPYC, Intel Xeon).", "a film's r²SCAN+rVV10 relaxation in VASP, with steps from PET-MAD (10 atoms): 362 s on 8 vCPUs (AMD EPYC).", "a film's r²SCAN+rVV10 relaxation in VASP, with steps from PET-MAD, 8 runs (42 atoms): 612 to 2,565 s each on 16 vCPUs (AMD EPYC, Intel Xeon).", "relaxations with the learned potential PET-MAD (42 atoms): 48 s on 8 vCPUs (AMD EPYC).", "a film's single points in VASP, in r²SCAN+rVV10, r²SCAN, PBEsol and the LDA, with Bader's charges by critic2 (42 atoms): 957 s on 16 vCPUs (Intel Xeon).", "a film's one-shot HSE06 single point in VASP, after one in r²SCAN+rVV10 (42 atoms): 1,282 s on 16 vCPUs (AMD EPYC).", "a film's HSE06 single point in VASP, after one in r²SCAN+rVV10 (42 atoms): 7,256 s on 32 vCPUs (AMD EPYC).", "a crystal's single points in VASP, in r²SCAN+rVV10, r²SCAN, PBEsol and the LDA, with Bader's charges by critic2, 3 runs (5 to 20 atoms): 153 to 705 s each on 8 vCPUs (AMD EPYC).", "a crystal's one-shot HSE06 single point in VASP, after one in r²SCAN+rVV10 (20 atoms): 252 s on 16 vCPUs (AMD EPYC).", "a crystal's HSE06 single point in VASP, after one in r²SCAN+rVV10 (20 atoms): 3,381 s on 32 vCPUs (AMD EPYC).", "a crystal's one-shot HSE06 single point in VASP, after one in r²SCAN+rVV10, 2 runs (5 atoms): 136 to 155 s each on 8 vCPUs (AMD EPYC).", "a crystal's HSE06 single point in VASP, after one in r²SCAN+rVV10, 2 runs (5 atoms): 1,448 to 2,116 s each on 16 vCPUs (AMD EPYC).", "a film's single points in VASP, in r²SCAN+rVV10, r²SCAN, PBEsol and the LDA, with Bader's charges by critic2 (10 atoms): 293 s on 8 vCPUs (AMD EPYC).", "a film's one-shot HSE06 single point in VASP, after one in r²SCAN+rVV10 (10 atoms): 175 s on 8 vCPUs (AMD EPYC).", "a film's HSE06 single point in VASP, after one in r²SCAN+rVV10 (10 atoms): 1,427 s on 16 vCPUs (AMD EPYC).", "a molecule's r²SCAN+rVV10 relaxation in VASP, and its single points in the other functionals, 2 runs (2 to 3 atoms): 239 to 457 s each on 16 vCPUs (AMD EPYC)."]}